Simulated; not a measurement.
{"formula": "La6Bi2Sb3Te", "space_group": "C2/m", "property": "Bader charges", "method": {"name": "r²SCAN+rVV10, with Bader's analysis of the density", "program": "our DFT code", "known_error": "In our tests on over 100 crystals, our DFT code's and VASP's mean charges of an element differed by 0.01 e in the median, and by about 0.3 e at most, in perchlorates, where our DFT code's match a calculation with all the electrons."}, "notes": ["A Bader charge is not an oxidation state: in a salt it's usually smaller, and in an alloy it also counts how the atoms share the space.", "Our own script averages the atoms' charges, and gives any maximum of the density on a bond between two like atoms of a non-metal or metalloid to those atoms.", "Electrons between the atoms, as in an electride, count as an atom's unless the density has a maximum there.", "The values leave out spin–orbit coupling."], "structure": {"cell": {"a": 20.189, "b": 4.634, "c": 9.263, "beta": 103.32}, "sites": [["La", "4i", 0.1659, 0, 0.0857], ["La", "4i", 0.1687, 0, 0.5813], ["La", "4i", 0.4989, 0, 0.7556], ["Bi", "4i", 0.3342, 0, 0.1683], ["Sb", "2a", 0, 0, 0], ["Sb", "4i", 0.3342, 0, 0.6662], ["Te", "2c", 0, 0, 0.5]], "relaxed_in": "r²SCAN+rVV10", "starting_structure": "a calculated one from the Alexandria database"}, "values": {"mean_charges_e": {"La": 1.57, "Bi": -1.56, "Sb": -1.65, "Te": -1.35}, "mean_basin_volumes_Å3": {"La": 24.8, "Bi": 46.7, "Sb": 45.1, "Te": 44.5}}, "ground_state": {"method": "r²SCAN+rVV10", "program": "our DFT code", "energy_above_hull_meV_per_atom": 2, "magnetic_order": "none"}, "run_times": {"this_property": ["Our DFT code, r²SCAN+rVV10 single point with Bader charges (12 atoms, 240 k-points): 17 s on 16 vCPUs (AMD EPYC)."]}}